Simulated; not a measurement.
{"formula": "Ba5Cd2Sb4O2", "space_group": "C2/m", "property": "electric field gradients and quadrupole couplings", "method": {"name": "r²SCAN+rVV10", "program": "dft", "known_error": "In our tests on 74 crystals, 83 quadrupole couplings of various elements lay typically 10% from the measured ones, and within 25% four times in five, though small ones can be far off."}, "notes": ["The gradients are for atoms at rest. Vzz is the tensor's principal value of largest size. A coupling is the size of eQVzz/h, for the isotope's tabulated quadrupole moment Q (Stone, IAEA, INDC(NDS)-0833, 2021). A site's number counts its element's sites in the structure's order.", "Spin–orbit coupling is left out, which can move the gradients at and beside Sb. In our tests it moved some heavy elements' by next to nothing, and Bi's in Bi₂Se₃ by over half."], "caution": "The crystal's structure or ground state is in some doubt; see the notes after the results.", "values": {"sites": {"Ba1": {"Vzz_1e21_V_per_m2": -9.83, "asymmetry": 0.02, "isotope": "137Ba", "quadrupole_coupling_size_MHz": 56.1, "highest_NQR_line_MHz": 28.0}, "Ba2": {"Vzz_1e21_V_per_m2": -8.86, "asymmetry": 0.23, "isotope": "137Ba", "quadrupole_coupling_size_MHz": 50.6, "highest_NQR_line_MHz": 25.5}, "Ba3": {"Vzz_1e21_V_per_m2": -18.1, "asymmetry": 0.43, "isotope": "137Ba", "quadrupole_coupling_size_MHz": 103, "highest_NQR_line_MHz": 53.3}, "Cd": {"Vzz_1e21_V_per_m2": -3.65, "asymmetry": 0.15}, "Sb1": {"Vzz_1e21_V_per_m2": 7.86, "asymmetry": 0.63, "Vzz_axis": "along b", "isotope": "121Sb", "quadrupole_coupling_size_MHz": 103, "highest_NQR_line_MHz": 29.0}, "Sb2": {"Vzz_1e21_V_per_m2": 39.9, "asymmetry": 0.73, "Vzz_axis": "towards a neighbouring Sb", "isotope": "121Sb", "quadrupole_coupling_size_MHz": 524, "highest_NQR_line_MHz": 145}, "O": {"Vzz_1e21_V_per_m2": 1.77, "asymmetry": 0.14, "isotope": "17O", "quadrupole_coupling_size_MHz": 1.09, "highest_NQR_line_MHz": 0.327}}}, "structure": {"cell": {"a": 17.197, "b": 4.945, "c": 12.218, "beta": 132.47}, "sites": [["Ba", "2a", 0, 0, 0], ["Ba", "4i", 0.0268, 0, 0.7043], ["Ba", "4i", 0.3021, 0, 0.6507], ["Cd", "4i", 0.2612, 0, 0.1239], ["Sb", "4i", 0.3649, 0, 0.0097], ["Sb", "4i", 0.3926, 0, 0.4348], ["O", "4i", 0.126, 0, 0.3062]], "relaxed_in": "r²SCAN+rVV10", "starting_structure": "a measured one from the Crystallography Open Database"}, "ground_state": {"method": "r²SCAN+rVV10", "program": "dft", "energy_above_hull_meV_per_atom": 0, "magnetic_order": "none"}, "notes_on_the_results": {"notes": ["By Löwdin's projections, Sb1's p orbital along the axis of Vzz holds 1.35 electrons, and the two across it 1.41 each on average; Sb2's p orbital along the axis of Vzz holds 0.96 electrons, and the two across it 1.42 each on average. These counts move charge from anions to cations, so they compare only between sites with like neighbours, and to about 0.03 electron. In our tests such counts followed large changes of a gradient, but not always those of about 10%.", "The remaining notes are on the crystal's structure and ground state.", "In r²SCAN+rVV10, a gap as narrow as this crystal's is often half the real one, or less."]}, "run_times": {"this_property": ["r²SCAN+rVV10 single point with electric field gradients (13 atoms, 120 k-points): 17 s on 16 vCPUs (AMD EPYC).", "r²SCAN+rVV10 single point (13 atoms, 120 k-points): 16 s on 16 vCPUs (AMD EPYC).", "Together these used 8.8 vCPU-minutes."]}}